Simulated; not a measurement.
{"formula": "TbMnO3", "space_group": "Pnma", "property": "the optical frequencies, with the atoms that move in each", "method": {"name": "lattice dynamics at Γ, starting from the crystal as relaxed in PBEsol", "program": "our DFT code", "run_in": "PBEsol", "as_run": ["Our DFT code calculated the vibrations at Γ by perturbation theory in PBEsol, for the relaxed crystal, in its magnetic order and averaged over that order's domains."], "in_general": "The harmonic frequencies at the zone centre of the primitive cell are calculated in the ground state's own method and magnetic order, for a metal or an insulator. They leave out the longitudinal shift, anharmonicity and the rest of the zone, so they can't show that a crystal is stable. Against 15 or more crystals' measurements, r²SCAN's and HSE06's highest frequency was typically 2 or 3% off, more if soft. Our DFT code gives the force constants, or VASP the forces on displaced atoms, from which our own scripts take them. The scripts impose the crystal's symmetry and the acoustic sum rule, and find the modes.", "caveats": ["Our PAW files hold the 4f electrons of Tb in the core, as those of a trivalent ion, so its 4f moments and levels are left out unless a method treats that shell by name."]}, "notes": ["Our DFT code calculated the vibrations at Γ by perturbation theory in PBEsol, for the relaxed crystal, in its magnetic order and averaged over that order's domains."], "structure": {"cell": {"a": 5.824, "b": 7.295, "c": 5.208}, "sites": [["Tb", "4c", 0.0869, 0.25, 0.4793], ["Mn", "4a", 0, 0, 0], ["O", "4c", 0.4685, 0.25, 0.6072], ["O", "8d", 0.175, 0.5517, 0.7007]], "relaxed_in": "PBEsol", "starting_structure": "a measured one from the Crystallography Open Database"}, "values": {"lowest_optical_vibration_at_Γ_in_cm⁻¹": 81, "highest_vibration_at_Γ_without_the_longitudinal_shift_in_cm⁻¹": 637}, "notes_on_the_results": {"notes": ["Optical vibrations at Γ in cm⁻¹, each with the element that has the largest share of its kinetic energy: 81 (81% Tb), 94 (76% Tb), 111 (98% Tb), 113 (71% Tb), 113 (96% Tb), 138 (96% Tb), 138 (99% Tb), 158 (94% Tb), 165 (99% Tb), 166 (64% Mn), 170 (61% Mn), 181 (38% Mn), 185 (55% Mn), 191 (76% Mn), 200 (59% Mn), 214 (67% Mn), 249 (67% Mn), 251 (48% Mn), 263 (65% Mn), 277 (52% O), 281 (96% O), 282 (98% O), 300 (59% O), 306 (99% O), 313 (99% O), 316 (74% O), 317 (94% O), 320 (83% O), 326 (99% O), 327 (99% O), 327 (61% O), 350 (97% O), 351 (54% O), 364 (97% O), 379 (77% O), 381 (77% Mn), 387 (100% O), 391 (87% O), 438 (100% O), 444 (99% O), 459 (86% O), 461 (100% O), 461 (100% O), 489 (85% O), 496 (100% O), 498 (79% O), 504 (99% O), 511 (98% O), 515 (70% O), 515 (77% O), 543 (76% O), 550 (80% O), 551 (100% O), 580 (87% O), 584 (100% O), 589 (88% O), 637 (99% O). In a polar crystal these are the transverse frequencies.", "Each element's frequency in cm⁻¹, if one of its atoms moved in every primitive cell, all in step, with the other atoms held, as a root mean square over sites and directions: Tb 146, Mn 303 and O 424. The root mean square of all the frequencies at Γ, with the three acoustic ones as zero, is 361 cm⁻¹."]}, "run_times": {"this_calculation": ["Our DFT code, PBEsol DFPT Γ-point phonons with their ground state (40 atoms, 108 k-points, spin-polarised): 5.3 h on 16 vCPUs (AMD EPYC)."]}}